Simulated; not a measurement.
{"formula": "TbMgCo4", "space_group": "F-43m", "property": "magnetic ground state among collinear orders", "method": {"name": "r²SCAN", "program": "our DFT code", "known_error": "On metals of V to Ni other than oxides and halides in our tests, it told rightly whether a magnet has a net moment or is an antiferromagnet in 82 of 96, made strong magnets' net moments 14% too large on average, and gave moments to 13 of 22 that have no magnetic order. Its competing phases and elements may have used one too. Put on one zero, their energies agreed within 0.13 meV per atom in nine of ten, but about one magnetic run in fifty ended in another state."}, "notes": ["The moments are spins alone, and a site's is that within a sphere whose radius is about 0.4 of its atom's shortest bond.", "Moments that are too large can reverse the polarisation's sign, as they do in iron.", "Tb is calculated as trivalent, with its 4f electrons held in the core, so their moment and levels are left out. Its PAW file is pslibrary's, regenerated with an added f projector that was set by agreement with VASP.", "r²SCAN puts the magnetic metals Cr, Fe and Co too low in energy beside many of their compounds, so one that has been made can seem unstable, most of all where that element is among its competing phases.", "In our tests r²SCAN made most magnetic metals' net moments too large, a few by over half. A weak moment can be several times too large, and even a large one may not be real."], "caution": "Some of these results are doubtful; see the notes after them.", "values": {"magnetic_order_without_4f_moments": "ferromagnetic", "kind_of_order_is_decided_in_this_method": true, "net_moment_without_4f_moments_μB_per_formula_unit": 5.57, "magnetisation_without_4f_moments_T": 0.75, "site_moments_without_4f_moments_μB": {"Tb": -0.26, "Mg": -0.1, "Co": 1.71}, "spin_polarisation_at_fermi_level_percent_without_4f_moments": -65, "list_of_orders": [{"order": "parallel spins", "energy_meV_per_magnetic_atom": 0}, {"order": "spins opposed in 1/4 of the Co–Co pairs at 2.48 Å and half at 4.30 Å", "energy_meV_per_magnetic_atom": 71}, {"order": "spins opposed in 1/3 of the Co–Co pairs at 2.48 Å and 2/3 at 4.30 Å", "energy_meV_per_magnetic_atom": 96}, {"order": "spins opposed in 2/3 of the Co–Co pairs at 2.48 Å and 1/3 at 4.30 Å", "energy_meV_per_magnetic_atom": 221}]}, "structure": {"cell": {"a": 7.016}, "sites": [["Tb", "4a", 0, 0, 0], ["Mg", "4c", 0.25, 0.25, 0.25], ["Co", "16e", 0.6252, 0.6252, 0.6252]], "relaxed_in": "r²SCAN", "starting_structure": "a calculated one from the Materials Project"}, "measured": ["The measured net moment is 2.8 μB per formula unit, nearly saturated at 9 T, at 10 K, by magnetometry, on a polycrystal (Paul-Boncour et al., ACS Omega, 2023). The calculation holds the 4f electrons of Tb in the core, and so leaves out their moments.", "A measured moment includes the orbital part, which a calculation without spin–orbit coupling leaves out."], "ground_state": {"method": "r²SCAN", "program": "our DFT code", "energy_above_hull_meV_per_atom": 24}, "notes_on_the_results": {"notes": ["By their coarse meshes of k-points, the list's energies can be several meV off.", "The polarisation is averaged over about 0.1 eV, and is negative since it favours the minority spin.", "The opposed moments on Tb are too small to count in the order's name, and over 0.5 μB they would make it ferrimagnetic.", "This is the lowest state found from eight collinear starts. The list's distances and energies, per Co, are from rougher runs with fewer k-points, on the structure relaxed from parallel spins. With the two compared states relaxed and with the full k-points, the best other state lies 61 meV per Co higher. The list leaves out further states, from +94 up."]}}